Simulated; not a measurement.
{"formula": "BiSc2MoO8", "space_group": "Cmmm", "property": "Bader charges", "method": {"name": "r²SCAN, with Bader's analysis of the density", "program": "our DFT code", "known_error": "In our tests on over 100 crystals, our DFT code's and VASP's mean charges of an element differed by 0.01 e in the median, and by about 0.3 e at most, in perchlorates, where our DFT code's match a calculation with all the electrons."}, "notes": ["Sites are numbered by element in the order of the structure's list, and are given only where an element's atoms differ by 0.05 e or more.", "A Bader charge is not an oxidation state: in a salt it's usually smaller, and in an alloy it also counts how the atoms share the space.", "Our own script averages the atoms' charges, and gives any maximum of the density on a bond between two like atoms of a non-metal or metalloid to those atoms.", "Electrons between the atoms, as in an electride, count as an atom's unless the density has a maximum there.", "The values leave out spin–orbit coupling."], "values": {"mean_charges_e": {"Bi": 2.35, "Sc": 2.15, "Mo": 2.86, "O": -1.19}, "charges_of_unlike_sites_e": {"O1": -1.23, "O2": -1.2, "O3": -1.16}, "mean_basin_volumes_Å3": {"Bi": 14.7, "Sc": 8.5, "Mo": 8.6, "O": 13.6}}, "structure": {"cell": {"a": 6.711, "b": 6.867, "c": 6.477}, "sites": [["Bi", "2a", 0, 0, 0], ["Sc", "4l", 0, 0.5, 0.256], ["Mo", "2d", 0, 0, 0.5], ["O", "4g", 0.3158, 0, 0], ["O", "4h", 0.286, 0, 0.5], ["O", "8n", 0, 0.1909, 0.2804]], "relaxed_in": "r²SCAN", "starting_structure": "a calculated one from the Alexandria database"}, "ground_state": {"method": "r²SCAN", "program": "our DFT code", "energy_above_hull_meV_per_atom": 103, "magnetic_order": "none"}, "run_times": {"this_property": ["Our DFT code, r²SCAN single point with Bader charges (12 atoms, 600 k-points): 56 s on 4 vCPUs (Intel Xeon)."]}}